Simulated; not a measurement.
{"formula": "AgZnAlF6", "space_group": "P-31c", "property": "spin–orbit splittings at the band edges", "method": {"name": "r²SCAN with spin–orbit coupling", "program": "dft", "known_error": "In our tests on 11 semiconductors with no atom heavier than tellurium, r²SCAN's split-off energies were typically 5% under the measured ones (in Carrier and Wei, arXiv:cond-mat/0403409), while its gaps are usually too narrow, and its spin splittings have had only one test against measurement (Sakano et al., arXiv:1205.3005)."}, "notes": ["The bands, and so the gap, were made self-consistent with spin–orbit coupling, with no atom moved.", "The crystal has an inversion, which with time reversal keeps every level twofold, so no band's spins are split.", "The remaining notes are on the crystal's structure and ground state.", "r²SCAN puts Cu's and Ag's filled d levels too high, so such a compound's gap is typically 1 to 2 eV too narrow, and can close."], "structure": {"cell": {"a": 5.159, "c": 10.248}, "sites": [["Ag", "2b", 0, 0, 0], ["Zn", "2c", "1/3", "2/3", 0.25], ["Al", "2d", "2/3", "1/3", 0.25], ["F", "12i", 0.0313, 0.3894, 0.6501]], "relaxed_in": "r²SCAN", "starting_structure": "a calculated one from the Alexandria database"}, "values": {"r²SCAN_gap_without_the_coupling_eV": 3.03, "r²SCAN_gap_with_the_coupling_eV": 2.95, "valence_top_at": "Γ", "conduction_bottom_at": "Γ", "valence_spin_splitting_meV": 0, "valence_spin_splitting_coefficient_α_eV_Å": 0, "conduction_spin_splitting_meV": 0, "conduction_spin_splitting_coefficient_α_eV_Å": 0}, "ground_state": {"method": "r²SCAN", "program": "dft", "energy_above_hull_meV_per_atom": 32, "magnetic_order": "none"}, "notes_on_the_results": {"notes": ["Without the coupling, neither edge is a threefold level that lies clear of the other bands, so no split-off energy is given."]}, "run_times": {"this_property": ["r²SCAN+SOC single point with band energies (18 atoms, 48 k-points, with a search for the band edges over many further k-points): 19 s on 16 vCPUs (AMD EPYC)."]}}